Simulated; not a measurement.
{"formula": "Y2Pt3ZnSi4", "space_group": "P-4m2", "property": "plasma frequency and Fermi velocity", "method": {"name": "r²SCAN", "program": "The DFT code and BoltzTraP2 26.3.1", "known_error": "In our tests on 28 metals, its plasma frequencies missed the measured ones by 13% in the median and were mostly too high, most of all in the magnets Fe and FeSn, at 1.7 and 2.6 times the measured."}, "notes": ["BoltzTraP2 interpolated the bands from 135 irreducible k-points. The sums over the Fermi surface are at 300 K, without spin–orbit coupling. The plasma frequency is Drude's, unscreened. All electrons are taken to have one mean free path λ, which isn't calculated. Correlations that make electrons heavier are left out."], "structure": {"cell": {"a": 4.11, "c": 10.126}, "sites": [["Y", "2g", 0, 0.5, 0.2504], ["Pt", "1a", 0, 0, 0], ["Pt", "2g", 0, 0.5, 0.6246], ["Zn", "1b", 0.5, 0.5, 0], ["Si", "1c", 0.5, 0.5, 0.5], ["Si", "1d", 0, 0, 0.5], ["Si", "2g", 0, 0.5, 0.8602]], "relaxed_in": "r²SCAN", "starting_structure": "a calculated one from the Alexandria database"}, "values": {"plasma_frequency_eV": 4.93, "rms_fermi_velocity_1e5_m_per_s": 7.66, "resistivity_times_mean_free_path_1e-16_ohm_m2": 16.1, "lowest_plasma_frequency_eV": 2.97, "highest_plasma_frequency_eV": 5.66, "resistivity_times_mean_free_path_along_best_axis_1e-16_ohm_m2": 12.4, "resistivity_times_mean_free_path_along_worst_axis_1e-16_ohm_m2": 39.6}, "ground_state": {"method": "r²SCAN", "program": "dft", "energy_above_hull_meV_per_atom": 0, "magnetic_order": "none"}, "notes_on_the_results": {"notes": ["The plasma frequency is 5.66 eV in the ab plane and 2.97 along c, with a root mean square of 4.93. On their own k-mesh, these sums have 0.27 states per eV and atom at the Fermi level.", "The resistivity times λ is 12.4 × 10⁻¹⁶ Ω m² in the ab plane and 39.6 along c, with a harmonic mean of 16.1."]}, "run_times": {"this_property": ["r²SCAN single point with band energies (10 atoms, 256 k-points, bands at 56 k-points): 19 s on 4 vCPUs (AMD EPYC).", "r²SCAN single point with band energies, 2 runs (10 atoms, 256 k-points): 10 s (bands at 135 k-points) and 22 s (bands at 320 k-points) on 16 vCPUs (AMD EPYC).", "BoltzTraP2, band interpolation and Boltzmann transport, 2 runs (10 atoms, 5 bands): 8 s (56 irreducible k-points) and 8 s (135 irreducible k-points) on 4 vCPUs (AMD EPYC).", "Together these used 11 vCPU-minutes."]}}